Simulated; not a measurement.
{"formula": "Sc5Ru4Zn", "space_group": "P4/mmm", "property": "relaxed structure and formation energy", "method": {"name": "r²SCAN", "program": "dft", "known_error": "On alloys and other crystals with few anions or none in our tests, it missed measured formation enthalpies by 0.05 eV per atom and volumes by 1.5% on average. Its competing phases and elements may have used any of our builds. Put on one zero, their energies agreed within 0.13 meV per atom in nine of ten, but about one magnetic run in fifty ended in another state."}, "notes": ["A learned potential took the relaxation's first steps, and DFT finished it. No distortion of lower symmetry was looked for, except any that an order of spins or orbitals brings, so the crystal may be unstable against one.", "The hull is built from a list of measured and predicted phases of these elements, in the same method. Most of those were relaxed by a learned potential and then loosely by DFT, which in a few left the potential's cell as it was.", "In our tests the cohesive energies of 22 transition metals missed by 0.4 eV per atom on average, and a compound carries its elements' errors in proportion.", "The states at the Fermi level are averaged over about 0.1 eV.", "A label such as Sc1 counts that element's sites, in the structure's order.", "The formation energy is relative to hcp Sc (ferromagnetic in r²SCAN, unlike the real metal; the moments lower that metal by about 40 meV per Sc atom), hcp Ru and hcp Zn.", "Our list of phases has no other structure of this formula, so none was compared."], "structure": {"cell": {"a": 3.224, "c": 16.14}, "sites": [["Sc", "1a", 0, 0, 0], ["Sc", "2g", 0, 0, 0.1952], ["Sc", "2g", 0, 0, 0.3878], ["Ru", "2h", 0.5, 0.5, 0.0992], ["Ru", "2h", 0.5, 0.5, 0.2986], ["Zn", "1d", 0.5, 0.5, 0.5]], "relaxed_in": "r²SCAN", "before_relaxation": {"source": "a calculated one from the Open Quantum Materials Database", "space_group": "P4/mmm", "cell": {"a": 3.238, "c": 16.222}, "sites": [["Sc", "1a", 0, 0, 0], ["Sc", "2g", 0, 0, 0.1947], ["Sc", "2g", 0, 0, 0.3876], ["Ru", "2h", 0.5, 0.5, 0.099], ["Ru", "2h", 0.5, 0.5, 0.2986], ["Zn", "1d", 0.5, 0.5, 0.5]]}}, "values": {"formation_energy_eV_per_atom": -0.57, "energy_above_hull_meV_per_atom": 18, "cohesive_energy_eV_per_atom": 5.25, "band_gap_eV": 0.0, "states_at_fermi_level_per_eV_per_atom": 0.61, "unenhanced_sommerfeld_coefficient_mJ_per_K2_per_mol_of_atoms": 1.43, "density_g_per_cm3": 6.87, "volume_Å3_per_atom": 16.77, "magnetic_order": "none", "dimensions_of_bonding": 3, "is_polar": false, "nearest_neighbours_Å": {"Sc–Ru": 2.7, "Sc–Zn": 2.91}, "neighbours": {"Sc1": "8 Ru at 2.79 Å and 6 Sc (2 at 3.15 and 4 at 3.22 Å)", "Sc2": "8 Ru (4 at 2.76 and 4 at 2.83 Å) and 6 Sc (1 at 3.11, 1 at 3.15 and 4 at 3.22 Å)", "Sc3": "4 Ru at 2.70 Å, 4 Zn at 2.91 Å and 6 Sc (1 at 3.11, 4 at 3.22 and 1 at 3.62 Å)", "Ru1": "8 Sc (4 at 2.76 and 4 at 2.79 Å) and 6 Ru (1 at 3.20 and 5 at 3.22 Å)", "Ru2": "8 Sc (4 at 2.70 and 4 at 2.83 Å), 5 Ru at 3.22 Å and 1 Zn at 3.25 Å", "Zn": "8 Sc at 2.91 Å, 4 Zn at 3.22 Å and 2 Ru at 3.25 Å"}, "lowest_mixture_of_other_formulas": [{"formula": "Sc6Ru5Zn", "space_group": "Immm", "share_of_atoms": 0.9, "formation_energy_eV_per_atom": -0.591, "structure_is_from": "Alexandria"}, {"formula": "Sc2RuZn", "space_group": "P4/mmm", "share_of_atoms": 0.1, "formation_energy_eV_per_atom": -0.561, "structure_is_by_analogy": true}], "energy_above_that_mixture_meV_per_atom": 18}, "notes_on_the_results": {"notes": ["No lower state came from starting with parallel or opposed spins."]}, "run_times": {"relaxation_and_ground_state": ["The learned potential PET-MAD, first guess at the structure, which DFT may not use (10 atoms): 12 s on 4 vCPUs (AMD EPYC).", "r²SCAN single point, 9 runs (10 atoms): from 11 s (256 k-points, light settings) to 24 s (256 k-points, spin-polarised, light settings) on 4 vCPUs (AMD EPYC), summing to 2.6 min.", "r²SCAN single point, 2 runs (20 atoms, 128 k-points, spin-polarised, light settings): 13 to 14 s each on 16 vCPUs (AMD EPYC).", "r²SCAN relaxation (10 atoms, 256 k-points, 5 steps): 10 s on 16 vCPUs (AMD EPYC).", "r²SCAN single point with band energies (10 atoms, 288 k-points, bands at 145 k-points): 11 s on 16 vCPUs (AMD EPYC).", "Together these used 24 vCPU-minutes."]}}